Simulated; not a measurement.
{"series": "Wet etching of SiF–O at a bridgehead of the cage Si(OSiH₂O)₃SiH, with 3 further water molecules", "what_changes": "the etchant", "about": "These values are gathered from the members' own records, and the series may have further members that aren't given here. A pair of members is compared in the methods that have both. The methods disagree on it if two put it in opposite orders, each by more than any stated margin, and it's otherwise too close to tell if one is within that margin. Signs are counted likewise. A percentage is null where the mean size is within the margin. Agreement between methods doesn't show that they're right.", "quantities": [{"quantity": "the free-energy barrier at 25 °C, in kJ/mol, as the largest rise from the separate reactants, their complex or an intermediate", "methods_and_checks": ["Each cluster is a free molecule, whose name gives the bond that breaks after a dash, or as atoms 1 and 2 of its SMILES, and one step's rate isn't a film's etch rate. The functionals' values are def2-TZVPD single points by PySCF 2.15.1, in SMD water unless another continuum is named, on B3LYP-D4's structures, which a learned potential proposed, and with B3LYP-D4's vibrations. Any CCSD(T) is Psi4 1.11's DLPNO, with MP2's correction to the basis limit and ωB97M-V's solvation. The separate reactants are the cluster alone, and the etchant with its waters, each at 1 mol/L but for water, which is pure. Every method's barrier is along the path whose top is the lowest found by ωB97M-V, though it may start from a minimum beside that path, and every method's highest free energy is on that same path, which needn't be the lowest by the other methods. These calculations missed their check against measurements. ωB97M-V's barriers are 13 kJ/mol (17%) off on average for molecules in water, and order 49 of 53 clearly different pairs rightly, but its differences are about as far off as the measured ones are large. Against films' etch rates it's 27 kJ/mol (30%) off for Si, Ge and their compounds, and 44 (54%) too low for metals' oxides. It orders only 24 of 35 clear pairs of films rightly, and wrongly makes nitride faster than silica in dilute HF, and Ge slower than Si in H₂O₂.", {"for": ["HF with H₃O⁺"], "about": "The etchant's parts start together, and the cost of bringing them together from a dilute bath is left out."}], "members": [{"member": "HF", "note": "Associative.", "ωB97M-V": 55.7, "PBE0-D3(BJ)": 60.4, "r²SCAN-D4": 53.1, "LC-ωPBE-D3(BJ)": 57.5, "ωB97M-V in C-PCM": 63.7}, {"member": "F⁻", "note": "Associative.", "ωB97M-V": 49.0, "PBE0-D3(BJ)": 58.9, "LC-ωPBE-D3(BJ)": 61.4, "ωB97M-V in C-PCM": 48.2}, {"member": "HF₂⁻", "note": "Associative.", "ωB97M-V": 52.0, "PBE0-D3(BJ)": 60.7, "r²SCAN-D4": 49.9, "LC-ωPBE-D3(BJ)": 61.5, "ωB97M-V in C-PCM": 53.5}, {"member": "HF with H₃O⁺", "note": "Associative. Its zero leaves out the coming together of HF and H₃O⁺ from a dilute bath, whose free energy is +21 kJ/mol by ωB97M-V at 1 mol/L, from three waters round each.", "ωB97M-V": 66.0, "PBE0-D3(BJ)": 73.2, "r²SCAN-D4": 67.6, "LC-ωPBE-D3(BJ)": 70.3, "ωB97M-V in C-PCM": 88.5}, {"member": "H₃PO₄", "note": "Associative.", "ωB97M-V": 61.3, "PBE0-D3(BJ)": 61.3, "r²SCAN-D4": 57.8, "LC-ωPBE-D3(BJ)": 58.7, "ωB97M-V in C-PCM": 68.1}]}, {"quantity": "the path's highest free energy above the separate reactants at 25 °C, in kJ/mol", "methods_and_checks": ["Each cluster is a free molecule, whose name gives the bond that breaks after a dash, or as atoms 1 and 2 of its SMILES, and one step's rate isn't a film's etch rate. The functionals' values are def2-TZVPD single points by PySCF 2.15.1, in SMD water unless another continuum is named, on B3LYP-D4's structures, which a learned potential proposed, and with B3LYP-D4's vibrations. Any CCSD(T) is Psi4 1.11's DLPNO, with MP2's correction to the basis limit and ωB97M-V's solvation. The separate reactants are the cluster alone, and the etchant with its waters, each at 1 mol/L but for water, which is pure. Every method's barrier is along the path whose top is the lowest found by ωB97M-V, though it may start from a minimum beside that path, and every method's highest free energy is on that same path, which needn't be the lowest by the other methods. These calculations missed their check against measurements. ωB97M-V's barriers are 13 kJ/mol (17%) off on average for molecules in water, and order 49 of 53 clearly different pairs rightly, but its differences are about as far off as the measured ones are large. Against films' etch rates it's 27 kJ/mol (30%) off for Si, Ge and their compounds, and 44 (54%) too low for metals' oxides. It orders only 24 of 35 clear pairs of films rightly, and wrongly makes nitride faster than silica in dilute HF, and Ge slower than Si in H₂O₂.", {"for": ["HF with H₃O⁺"], "about": "The etchant's parts start together, and the cost of bringing them together from a dilute bath is left out."}], "members": [{"member": "HF", "ωB97M-V": 55.7, "PBE0-D3(BJ)": 60.4, "r²SCAN-D4": 53.1, "LC-ωPBE-D3(BJ)": 57.5, "ωB97M-V in C-PCM": 63.7}, {"member": "F⁻", "ωB97M-V": 49.0, "PBE0-D3(BJ)": 58.9, "LC-ωPBE-D3(BJ)": 61.4, "ωB97M-V in C-PCM": 48.2}, {"member": "HF₂⁻", "ωB97M-V": 52.0, "PBE0-D3(BJ)": 60.7, "r²SCAN-D4": 49.9, "LC-ωPBE-D3(BJ)": 61.5, "ωB97M-V in C-PCM": 53.5}, {"member": "HF with H₃O⁺", "ωB97M-V": 66.0, "PBE0-D3(BJ)": 73.2, "r²SCAN-D4": 67.6, "LC-ωPBE-D3(BJ)": 70.3, "ωB97M-V in C-PCM": 88.5}, {"member": "H₃PO₄", "ωB97M-V": 61.3, "PBE0-D3(BJ)": 61.3, "r²SCAN-D4": 57.8, "LC-ωPBE-D3(BJ)": 58.7, "ωB97M-V in C-PCM": 68.1}]}, {"quantity": "the free energy of the whole reaction with the neutral reagent, between separate molecules with no explicit water at 25 °C, in kJ/mol", "methods_and_checks": ["Each cluster is a free molecule, whose name gives the bond that breaks after a dash, or as atoms 1 and 2 of its SMILES, and one step's rate isn't a film's etch rate. The functionals' values are def2-TZVPD single points by PySCF 2.15.1, in SMD water unless another continuum is named, on B3LYP-D4's structures, which a learned potential proposed, and with B3LYP-D4's vibrations. Any CCSD(T) is Psi4 1.11's DLPNO, with MP2's correction to the basis limit and ωB97M-V's solvation. The separate reactants are the cluster alone, and the etchant with its waters, each at 1 mol/L but for water, which is pure.", "Against eight measured equilibria, ωB97M-V's net reactions are 28 kJ/mol (109%) too favourable for the four in which HF replaces a borate's OH, and 6 (47%) off on average for the rest.", {"for": ["HF"], "about": "Against the NBS tables (Wagman et al., J. Phys. Chem. Ref. Data 11, Suppl. 2, 1982), ωB97M-V in SMD hydrates a lone HF 14 kJ/mol (43%) too weakly, and a water 4 kJ/mol (16%) too strongly, which by itself makes the side with HF too high."}], "members": [{"member": "HF", "ωB97M-V": -11.8, "PBE0-D3(BJ)": -8.2, "r²SCAN-D4": -17.0, "LC-ωPBE-D3(BJ)": -6.3, "CCSD(T)": -9.9, "ωB97M-V in C-PCM": -9.5}, {"member": "H₃PO₄", "ωB97M-V": 16.5, "PBE0-D3(BJ)": 11.5, "r²SCAN-D4": 12.3, "LC-ωPBE-D3(BJ)": 13.5, "ωB97M-V in C-PCM": 20.0}], "agreement": {"margin": 4.0, "all methods": {"on_each_member's_sign": {"agree": 2, "disagree": 0}, "on_each_pair's_order": {"agree": 1, "disagree": 0}}, "PBE0-D3(BJ) against ωB97M-V": {"on_each_member's_sign": {"agree": 2, "disagree": 0}, "on_each_pair's_order": {"agree": 1, "disagree": 0}, "mean_difference": -0.7, "mean_absolute_difference_as_percent_of_the_mean_size": 30.4, "mean_absolute_difference_in_changes_between_members_as_percent_of_their_mean_size": 30.4}, "r²SCAN-D4 against ωB97M-V": {"on_each_member's_sign": {"agree": 2, "disagree": 0}, "on_each_pair's_order": {"agree": 1, "disagree": 0}, "mean_difference": -4.7, "mean_absolute_difference_as_percent_of_the_mean_size": 33.2, "mean_absolute_difference_in_changes_between_members_as_percent_of_their_mean_size": 3.5}, "LC-ωPBE-D3(BJ) against ωB97M-V": {"on_each_member's_sign": {"agree": 2, "disagree": 0}, "on_each_pair's_order": {"agree": 1, "disagree": 0}, "mean_difference": 1.25, "mean_absolute_difference_as_percent_of_the_mean_size": 30.0, "mean_absolute_difference_in_changes_between_members_as_percent_of_their_mean_size": 30.0}, "ωB97M-V in C-PCM against ωB97M-V": {"on_each_member's_sign": {"agree": 2, "disagree": 0}, "on_each_pair's_order": {"agree": 1, "disagree": 0}, "mean_difference": 2.9, "mean_absolute_difference_as_percent_of_the_mean_size": 20.5, "mean_absolute_difference_in_changes_between_members_as_percent_of_their_mean_size": 4.2}}}]}